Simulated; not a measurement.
{"step": "Si2H6* → SiH3SiH2* + H*", "covered_by": "F*, 12 in the cell, or 12.3 a nm²", "face": "CsCl-type RuSi(110)", "about": "Part of a network of reactions for the thermal atomic layer deposition of RuSi on itself. The slab was cut from the crystal at rev-vdW-DF2's lattice (a = 2.931 Å), and is 6.3 Å thick, with its lowest 50% of atoms held and Ru and Si outermost. In rev-vdW-DF2 it had the lowest surface energy of 8 endings of 5 low-index faces that aren't polar, each in its smallest cell, at chemical potentials midway between those of the film's equilibria with its two neighbouring solids. In rev-vdW-DF2's tests of this slab with Cl, CO and an adatom, a finer k-mesh than the energies' moved an energy of adsorption by up to 0.03 eV (1.5%), a wider cell (where the site was the same) by 0.02 eV (1.1%), and more held layers by 0.04 eV (2.2%), where the percentages are of those energies' mean size. The film is taken to be this form of the crystal, though it may grow in another, or be amorphous.", "method": "Plane-wave PAW DFT in our DFT code. rev-vdW-DF2 made the structures and vibrations, from starts that learned potentials proposed, and r²SCAN+rVV10, optB88-vdW and RPBE are single points on those structures. optB88-vdW is close kin to rev-vdW-DF2, so their agreement shows little. RPBE has no dispersion, so it binds large fragments too weakly, to the slab and to each other. A star marks what is adsorbed. Energies are electronic, with no zero-point energy unless they say so. PET-MAD ran with D3 dispersion. The slab is Ru32Si32, with its lowest 32 atoms held, in a cell of 0.97 nm² by 25 Å, with a dipole correction. Its k-mesh is 2×2 shifted for structures and 3×3 for energies, which are extrapolated from a Gaussian smearing of 0.2 eV. Each energy had a search for lower electronic states. rev-vdW-DF2's also tested for a magnet, and the other methods have spin only where it found one. In a bond or a structure the slab's atoms are marked (s) and the layer's (l), and z is from the slab's highest atom under the layer alone. Atoms count as bonded within 1.22 times the sum of their covalent radii plus 0.1 Å, and hollows of different stacking aren't told apart. Wavenumbers are with the slab held still, so by the reduced mass the stretch of a bond to one of its atoms is too low, by up to about half where that atom is much the lighter. The layer is held still too, so the stretch of a heavy atom's bond to one of its light atoms can be several times too low. The layer's copies are spectators, and whatever the equation names is added to them. Every structure has that same count, which stay whole on the slab but are arranged anew, and its energy is taken against the layer alone, as its own search arranged it, which needn't be the lowest way. What is added can squeeze the spectators into the rest of a small cell, which can cost more than on a wide face at this coverage. Only a metal atom that is added, bare or in a complex, may bond to spectators, and not if one of its ligands is their like. Any other bond to one counts as another species, and so as another step. Whether such a layer would form, or last at a process's temperature, isn't tested here. Each reactant and product is at its lowest found, in a cell of its own with the whole layer. But Si2H6* was sought by landing the free molecule, so a lower form may lie behind a barrier. A path may pass through such a form, and the values still count from the given one.", "the_layer_alone_in_rev-vdW-DF2": {"copies_by_their_bonds": {"F to 1 Si": 10, "F to 1 Ru and 1 Si": 2}, "it_rebuilds_the_face": "It moves atoms of the slab by up to about 1.7 Å."}, "search": "The learned potential PET-MAD began 18 scans and 40 guesses with the bonds half made, tried tops in 64 further arrangements of the spectators, and refined the lowest.", "known_errors": ["Against 15 barriers of small molecules on Ru, Rh, Ir and NiAl, derived from measurements (three are those of functionals that match molecular beams, one of them RPBE), the mean absolute error was 0.41 eV (46% of the mean size) in rev-vdW-DF2, 0.50 (55%) in r²SCAN+rVV10, 0.35 (39%) in optB88-vdW and 0.16 (18%) in RPBE. On average rev-vdW-DF2 put the 7 from the gas 0.56 eV (77%) too low, the 5 splittings on the surface 0.29 eV (31%) too low and the 3 recombinations 0.28 eV (22%) too high. In rev-vdW-DF2, 29 differences between them of over 0.2 eV (0.87 on average) were 58% off, and 86% had the right sign. So rev-vdW-DF2 missed our pass mark (0.2 eV and 25%, with differences under 50% off and 85% right in sign). RPBE met it. Trends between faces are barely tested. No measured case had a halogen, a precursor or a large ligand, or was on Mo or a silicide.", "That check is of clean faces. Among spectators only two values were checked, water's binding among O on Ru and CO's barrier to burning among O on Rh (with 0.44 of a layer, against the measured 0.5), and the mean absolute error was 0.18 eV (20% of the mean size) in rev-vdW-DF2, 0.33 (37%) in r²SCAN+rVV10, 0.18 (21%) in optB88-vdW and 0.27 (30%) in RPBE. These are too few for a pass.", "A lower arrangement may exist. A fragment that is no step's reactant has seldom had such a start.", "Of 161 random states and tops on covered faces, a search twice as long from another seed found one lower by over 0.1 eV for 29 (18%), by 1.12 eV at most, and only a higher one for 25. It found one for 1 of the 2 that had none.", "In 14 random cases with no spin in the narrower cells, VASP's r²SCAN+rVV10 gave the saddles' heights over their two ends within 0.008 eV of this program's on average (1.0% of their mean size), and 0.04 eV at worst."], "outcome": "Its barrier is unknown, which doesn't show that the step is slow. At the top that was found, a spectator had reacted or been pushed off, or an atom of the slab had left its site. That may mean that the layer leaves it no room or reacts with it, or only that the search failed.", "reaction_energy_eV": {"covered": {"r²SCAN+rVV10": -0.79, "optB88-vdW": 0.3, "RPBE": 0.95, "signs": "differ"}}, "notes": ["Si2H6* is bound differently on the clean face (Si to 2 Ru (×2); H to 1 Ru (×2)), so the two faces' values are of unlike states."], "doubts": ["Some of these results are doubtful; see the notes after them."], "notes_on_the_results": {"doubts": ["Si2H6*, with the layer, moves an atom of the slab by about 2.19 Å, so it doesn't simply lie on the face as that was cut.", "In rev-vdW-DF2 1 of 5 starts of Si2H6* didn't stay as they were. The lowest of those moved an atom of the surface by 2.3 Å, 0.16 eV above the given state.", "On PET-MAD 45 of 112 starts of Si2H6* broke up, so it may split where it reaches the slab, as most of those starts put it in a ready hole in the layer. Its state is only the lowest that stayed whole.", "On PET-MAD 32 of 40 starts of Si2H6* on the clean face broke up, so it may split as it lands. Its state is only the lowest that stayed whole.", "H*, with the layer, moves an atom of the slab by about 2.11 Å, so it doesn't simply lie on the face as that was cut.", "In rev-vdW-DF2 2 of 5 starts of H* didn't stay as they were. The lowest of those moved an atom of the surface by 2.4 Å, 0.26 eV above the given state.", "SiH3SiH2*, with the layer, moves an atom of the slab by about 2.19 Å, so it doesn't simply lie on the face as that was cut.", "SiH3SiH2* has a pose 0.89 eV lower in rev-vdW-DF2 that counts as broken, though its Si–H distance is only 2.17 Å, so its energy depends on where a bond is taken to end.", "In rev-vdW-DF2 5 of 6 starts of SiH3SiH2* didn't stay as they were. The lowest of those became SiH2SiH2* + H*, 0.89 eV below the given state, which may be short-lived.", "SiH3SiH2* on the clean face is 0.63 eV higher in rev-vdW-DF2 in the lowest pose found with no bond past the usual limit.", "In rev-vdW-DF2 1 of 6 starts of SiH3SiH2* on the clean face didn't stay as they were. The lowest of those became SiH2SiH2* + H*, 0.37 eV above the given state, which may be short-lived."]}, "run_times": ["a search for a fragment's layers with the learned potential PET-MAD (84 atoms): 1,757 s on 16 vCPUs (AMD EPYC).", "anneals by molecular dynamics, and relaxations with a learned potential, and not DFT (76 atoms): 115 s on one shared H100.", "relaxations with a learned potential, and not DFT (76 atoms): 3 s on one shared H100.", "rev-vdW-DF2 relaxation of a slab in our DFT code, 4 runs (76 atoms): 64 to 122 s each on 16 vCPUs (AMD EPYC).", "rev-vdW-DF2 single point on a slab in our DFT code, with a search for lower electronic states, 3 runs (76 to 84 atoms): 27 to 317 s each on 16 vCPUs (AMD EPYC, Intel Xeon).", "a search for a fragment's poses with the learned potential PET-MAD (72 atoms): 243 s on 16 vCPUs (AMD EPYC).", "a search for a step's saddles with the learned potential PET-MAD, 2 runs (72 to 84 atoms): 737 to 1,496 s each on 16 vCPUs (AMD EPYC, Intel Xeon).", "a search for a fragment's poses among spectators with the learned potential PET-MAD (84 atoms): 1,429 s on 16 vCPUs (AMD EPYC).", "rev-vdW-DF2 search for a saddle and its ends in our DFT code, with the learned potential PET-MAD choosing the steps (84 atoms): 641 s on 16 vCPUs (AMD EPYC).", "r²SCAN+rVV10 single point on a slab in our DFT code, with a search for lower electronic states, 2 runs (76 to 84 atoms): 82 to 138 s each on 16 vCPUs (AMD EPYC).", "optB88-vdW single point on a slab in our DFT code, with a search for lower electronic states, 2 runs (76 to 84 atoms): 39 to 81 s each on 16 vCPUs (AMD EPYC, Intel Xeon).", "RPBE single point on a slab in our DFT code, with a search for lower electronic states, 2 runs (76 to 84 atoms): 33 to 35 s each on 16 vCPUs (AMD EPYC).", "rev-vdW-DF2 force constants of an adsorbate by finite differences in our DFT code, 2 runs (84 atoms): 199 to 206 s each on 16 vCPUs (AMD EPYC)."]}